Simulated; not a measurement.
{"formula": "SrTa2V2O11", "space_group": "Cm", "property": "surface energy and band edges", "of": {"face": "(1 1 -1)", "terminations": ["half a plane of O, with O at 0.22 Å beneath it as cut", "half a plane of O, with O at 0.19 Å and O at 0.92 Å beneath it as cut"]}, "method": {"name": "r²SCAN on a slab", "program": "dft"}, "notes": ["The cut leaves half of one plane on each side, and a face that ends in a whole plane can have very different values.", "The slab's two sides differ, so its energy and stress are their means, and any pair of numbers is in the order of the terminations.", "The slab is bare and stoichiometric. A learned potential (PET-OMat) chose its cut and starting positions, from which r²SCAN relaxed it, with its middle held.", "The values leave out spin–orbit coupling.", "The remaining notes are on the crystal's structure and ground state.", "In our tests on thirteen oxides of pentavalent V, the gap in r²SCAN was from 13% narrower than the measured one to 30% wider, and more often wider."], "caution": "Some of these results are doubtful; see the notes after them.", "structure": {"cell": {"a": 9.527, "b": 5.549, "c": 9.514, "beta": 109.22}, "sites": [["Sr", "2a", 0, 0, 0], ["Ta", "2a", 0.0859, 0, 0.3893], ["Ta", "2a", 0.8267, 0, 0.6119], ["V", "2a", 0.3656, 0, 0.1852], ["V", "2a", 0.5732, 0, 0.8155], ["O", "2a", 0.2314, 0, 0.2703], ["O", "2a", 0.2725, 0, 1.0067], ["O", "2a", 0.5995, 0, -0.0059], ["O", "2a", 0.746, 0, 0.7883], ["O", "2a", 0.9286, 0, 0.4703], ["O", "4b", 0.1931, 0.2504, 0.5156], ["O", "4b", 0.4743, 0.2596, 0.2268], ["O", "4b", 0.4739, 0.2594, 0.7453]], "relaxed_in": "r²SCAN", "starting_structure": "a calculated one from the Open Quantum Materials Database", "slab": {"atoms": 80, "thickness_A": 22.6, "surface_cell": {"a": 5.51, "b": 9.54, "gamma": 90.1}}}, "values": {"mean_surface_energy_J_per_m2": null, "ionisation_energy_eV": null, "electron_affinity_eV": null}, "ground_state": {"method": "r²SCAN", "program": "dft", "energy_above_hull_meV_per_atom": 0, "magnetic_order": "none"}, "notes_on_the_results": {"notes": ["More than 3.5 Å below the face, neighbouring atoms move 0.5 Å against each other as the slab relaxes, so it may no longer be a piece of this crystal. So its figures are unreliable, and none is given as a value.", "The cut breaks 3.8 Ta–O (1.90 Å), 3.8 V–O (1.73 to 1.74 Å) and 1.9 Sr–O (2.94 Å) bonds per nm², for the two new faces together."], "on_the_method": {"known_error": "None applies, since it gives no value."}}, "run_times": {"this_property": ["The learned potential PET-OMat, first guess at the structure, which DFT may not use (16 atoms): 11 s on 4 vCPUs (AMD EPYC).", "The learned potential PET-OMat, screening and relaxations of candidate slabs, 4 runs (at most 128 atoms): from 4.5 min (1 face) to 24 min (13 faces) on 16 vCPUs (AMD EPYC), summing to 44 min.", "r²SCAN single point, 16 runs: from 14 s (32 atoms, 36 k-points) to 6.5 min (96 atoms, 40 k-points, cell with vacuum) on 16 vCPUs (AMD EPYC), summing to 31 min.", "r²SCAN single point, 3 runs (16 atoms): from 24 s (64 k-points) to 27 s (72 k-points) on 4 vCPUs (AMD EPYC), summing to 76 s.", "r²SCAN relaxation in a fixed cell, 4 runs (6 k-points, cell with vacuum): from 31 s (48 atoms, 8 steps) to 1.8 min (80 atoms, 13 steps) on 16 vCPUs (AMD EPYC), summing to 4.4 min.", "r²SCAN single point with band energies, 2 runs (12 k-points, bands at 22 k-points, cell with vacuum): 2.2 min (80 atoms) and 2.5 min (96 atoms) on 16 vCPUs (AMD EPYC).", "r²SCAN single point with band energies, 2 runs (16 atoms, bands at 1 k-point): 12 s (24 k-points) and 14 s (32 k-points) on 4 vCPUs (AMD EPYC).", "HSE06 single point with band energies (16 atoms, 24 k-points, bands at 1 k-point): 32 s on 16 vCPUs (AMD EPYC).", "HSE06 single point (64 atoms, 6 k-points, cell with vacuum): 27 min on 16 vCPUs (AMD EPYC).", "Together these used 30 vCPU-hours.", "These runs were for 4 cuts of its faces together."]}}